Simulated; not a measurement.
{"formula": "Sr3Pt4Al4", "space_group": "I-43m", "property": "optical response and colour of a metal", "method": {"name": "r²SCAN", "program": "dft", "known_error": "In our tests on 21 metals, its reflectance near 633 nm missed the measured one by 4 percentage points in the median, but by 19 to 28 in copper, TiN and AuAl₂, and in an earlier test by 38 in VN."}, "notes": ["The spectrum is that of independent particles, without local fields or spin–orbit coupling. The free electrons' damping isn't calculated, but taken as 0.1 eV. The transitions between bands are smeared by 0.1 eV, and their lifetimes, which would smooth peaks and dips, are left out.", "A reflectance is a flat surface's at normal incidence, and the colour is that of its mirror reflection in daylight. They and ε are means over polarisations. The film is free-standing and has that mean ε, and the sunlight is AM1.5G. The sphere is far smaller than the wavelength, and a value for a range is a mean over photon energy. The dip is the lowest clear local minimum from 390 to 750 nm, and its place is only rough.", "The lowest plasmon is taken as the first energy at which ε₁ rises through zero with an ε₂ under 2, or under 5 if that zero is sharp. The strongest peak of energy loss can lie far higher. Over 8 eV ε₁ often grazes zero, so the plasmon can be many eV wide, and another zero could have counted. Its energy hasn't been tested against measurement."], "structure": {"cell": {"a": 7.854}, "sites": [["Sr", "6b", 0, 0.5, 0.5], ["Pt", "8c", 0.1884, 0.1884, 0.1884], ["Al", "8c", 0.3724, 0.3724, 0.3724]], "relaxed_in": "r²SCAN", "starting_structure": "a calculated one from the Alexandria database"}, "values": {"unscreened_plasma_energy_of_free_electrons_eV": 3.22, "lowest_plasmon_eV": 10.8, "interband_onset_eV": null, "reflectance_percent": {"450 nm": 43, "550 nm": 63, "633 nm": 56, "650 nm": 54}, "permittivity_at_633_nm": {"ε1": -0.02, "ε2": 23}, "dip_in_reflectance": {"wavelength_nm": 440, "reflectance_percent": 42}, "interband_ε2": {"0.5 eV": 65, "0.75 eV": 47, "1 eV": 27, "1.25 eV": 21, "1.5 eV": 16, "2 eV": 24, "3 eV": 10, "5 eV": 5.3}, "plasmonic_quality_−ε1/ε2_at_633_nm": 0.0, "colour_CIELAB": {"L*": 83, "a*": -9, "b*": 13, "C*": 15}, "sunlight_absorbed_by_an_opaque_piece_percent": 41, "daylight_through_a_10_nm_film_percent": 25, "absorption_of_a_small_sphere_in_water_um2_per_um3": {"400 to 700 nm": 22, "700 to 1350 nm": 7.0}, "mean_interband_ε2_from_800_to_2500_nm": 32}, "ground_state": {"method": "r²SCAN", "program": "dft", "energy_above_hull_meV_per_atom": 21, "magnetic_order": "none"}, "notes_on_the_results": {"notes": ["The mean ε₁ first rises through zero at 1.64 eV, but with an ε₂ of 17 that is too damped to count as a plasmon. The lowest zero that is sharp, or has little loss, is the plasmon at 10.80 eV.", "Up to 8 eV, the mean ε₂ of the transitions between bands has local peaks of 24 at 2.0 eV, 10 at 3.0 eV and 6.1 at 4.8 eV. It is already over 1 at 0.3 eV, the lowest energy that is looked at, so no onset is given. A clear window, in which it stays under 1 just above the plasmon, is looked for only where the plasmon lies under 5 eV.", "Between 0.5 and 5 eV, a small sphere of it in water absorbs with its most prominent peak at 4.05 eV, where its cross-section for each volume is 81 μm² per μm³ and ε is −1.8 + 4.7i. The sphere's plasmon needs ε₁ near −3.5 and a small ε₂."]}, "run_times": {"this_property": ["r²SCAN single point with independent-particle optics (11 atoms, 7×7×7 k-mesh, 162 bands, k·p interpolation between the k-points): 70 s on 4 vCPUs (AMD EPYC)."]}}